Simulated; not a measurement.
{"formula": "La7TcBr12", "space_group": "R-3", "property": "band gap", "method": {"name": "HSE06, without phonons or spin–orbit coupling", "program": "dft", "known_error": "We have no test on such magnets, and in our tests on 44 magnetic insulators of 3d metals HSE06 missed the measured gap by 0.7 eV on average."}, "notes": ["Whether the gap is direct is judged in the zone of the magnetic cell, which is twice as large as the crystal's primitive cell and folds its bands.", "An atomic sphere holds only a third to three quarters of a 4d or 5d ion's spin.", "The remaining notes are on the crystal's structure and ground state.", "r²SCAN+rVV10 can choose the wrong magnetic order, or give one to a crystal that really has none."], "values": {"band_gap_eV": 0.39, "gap_type": "direct", "least_direct_gap_eV": 0.39, "sizes_of_the_largest_moments_within_atomic_spheres_μB": {"Tc": 0.24, "La": 0.2}}, "structure": {"cell": {"a": 15.407, "c": 10.295}, "sites": [["La", "3a", 0, 0, 0], ["La", "18f", 0.0434, 0.1653, 0.3405], ["Tc", "3b", 0, 0, 0.5], ["Br", "18f", 0.0254, 0.5883, 0.1627], ["Br", "18f", 0.0496, 0.1867, 0.8468]], "relaxed_in": "r²SCAN+rVV10", "starting_structure": "a calculated one from the Alexandria database"}, "ground_state": {"method": "r²SCAN+rVV10", "program": "dft", "energy_above_hull_meV_per_atom": 17, "band_gap_eV": 0.23, "magnetic_order": "antiferromagnetic"}, "run_times": {"this_property": ["HSE06 single point with band energies, 5 runs (40 atoms, 4 k-points, spin-polarised): from 4.2 min (bands at 9 k-points) to 12 min (bands at 17 k-points) on 32 vCPUs, summing to 35 min.", "PBEsol+U single point, 4 runs (40 atoms, 4 k-points, spin-polarised): 17 to 40 s each on 16 vCPUs, summing to 95 s.", "PBEsol+U search for the lowest filling of the orbitals (40 atoms, 4 k-points, spin-polarised, light settings): 67 s on 16 vCPUs (Intel Xeon).", "Together these used 20 vCPU-hours."]}}